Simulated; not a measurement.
{"formula": "ZnS", "space_group": "P3m1", "property": "orbital make-up of the electronic states", "method": {"name": "r²SCAN, with Löwdin's projections of the states", "program": "our DFT code", "known_error": "In our tests on 61 crystals, our DFT code and VASP agreed within 0.05 eV on a centre and 1 point on a share nine times in ten, but another choice of orbitals often changes a share by 10 to 60% of itself, and typically moves a centre by 0.1 eV, or by 0.3 for an early metal's d and 0.7 for a metal's p."}, "notes": ["Our DFT code projects the states on free atoms' orbitals, made orthogonal by Löwdin's method, and our own script averages over energy, so counts and shares are approximate.", "A shell's centre is the mean energy of the middle 80% of its filled states, over all its element's atoms, and its marks are the means around their 10% and 90% points. Its count includes its share of the bonds, so a formally empty shell has one too.", "In our tests against measurement (in arXiv:1505.05245 and arXiv:2007.11150), r²SCAN put the d states of Zn and Cd 1.6 to 3.2 eV too high.", "Energies are from the valence-band top, and states are counted down to −17 eV. A shell may have gaps between its marks, so its centre is a mean and needn't be a level. Weight in a distant band can pull a mark far out, and the centre too.", "The shares of the highest filled and the lowest empty state are means over any states that are degenerate with them. Those within 0.3 eV can differ, since a flatter band nearby can outweigh that state.", "The remaining notes are on the crystal's structure and ground state.", "The gap in r²SCAN is typically 20 to 30% too narrow, by our tests."], "caution": "Some of these results are doubtful; see the notes after them.", "values": {"filled_shells": {"Zn 3d": {"electrons_per_atom": 10.0, "centre_eV": -6.13, "lower_mark_eV": -6.5, "upper_mark_eV": -5.2}, "S 3p": {"electrons_per_atom": 5.2, "centre_eV": -2.62, "lower_mark_eV": -5.8, "upper_mark_eV": -0.8}}, "shares_within_0.3_eV_of_the_valence_band_top_percent": {"S 3p": 88, "Zn 3d": 10, "the rest": 2}, "shares_within_0.3_eV_of_the_conduction_band_bottom_percent": {"S 3p": 5, "the rest": 95}, "shares_of_the_highest_filled_state_percent": {"S 3p": 89, "Zn 3d": 10, "the rest": 1}, "shares_of_the_lowest_empty_state_percent": {"the rest": 100}}, "structure": {"cell": {"a": 3.81, "c": 56.043}, "sites": [["Zn", "1a", 0, 0, 0], ["Zn", "1a", 0, 0, 0.1112], ["Zn", "1a", 0, 0, 0.2224], ["Zn", "1a", 0, 0, 0.389], ["Zn", "1a", 0, 0, 0.5002], ["Zn", "1a", 0, 0, 0.6667], ["Zn", "1a", 0, 0, 0.8334], ["Zn", "1b", "1/3", "2/3", 0.0556], ["Zn", "1b", "1/3", "2/3", 0.2779], ["Zn", "1b", "1/3", "2/3", 0.4446], ["Zn", "1b", "1/3", "2/3", 0.6112], ["Zn", "1b", "1/3", "2/3", 0.7778], ["Zn", "1b", "1/3", "2/3", 0.889], ["Zn", "1c", "2/3", "1/3", 0.1668], ["Zn", "1c", "2/3", "1/3", 0.3334], ["Zn", "1c", "2/3", "1/3", 0.5557], ["Zn", "1c", "2/3", "1/3", 0.7223], ["Zn", "1c", "2/3", "1/3", 0.9445], ["S", "1a", 0, 0, 0.0696], ["S", "1a", 0, 0, 0.1808], ["S", "1a", 0, 0, 0.3473], ["S", "1a", 0, 0, 0.4585], ["S", "1a", 0, 0, 0.6251], ["S", "1a", 0, 0, 0.7917], ["S", "1a", 0, 0, 0.9584], ["S", "1b", "1/3", "2/3", 0.0139], ["S", "1b", "1/3", "2/3", 0.2363], ["S", "1b", "1/3", "2/3", 0.4029], ["S", "1b", "1/3", "2/3", 0.5696], ["S", "1b", "1/3", "2/3", 0.7361], ["S", "1b", "1/3", "2/3", 0.8473], ["S", "1c", "2/3", "1/3", 0.1251], ["S", "1c", "2/3", "1/3", 0.2918], ["S", "1c", "2/3", "1/3", 0.514], ["S", "1c", "2/3", "1/3", 0.6806], ["S", "1c", "2/3", "1/3", 0.9029]], "relaxed_in": "r²SCAN", "starting_structure": "a calculated one from the Materials Project"}, "ground_state": {"method": "r²SCAN", "program": "our DFT code", "energy_above_hull_meV_per_atom": 0, "magnetic_order": "none"}, "notes_on_the_results": {"notes": ["The rest of the states lies in shells that aren't named, such as most elements' outer s, or in no orbital, as between the atoms. At the conduction-band bottom it is so large that the named shells are a poor description. Most metals' empty p shells aren't projected on, so their neighbours' counts and shares take in part of that weight."]}, "run_times": {"this_property": ["Our DFT code, r²SCAN single point with density of states (36 atoms, 192 k-points, 867-point k-mesh for the density of states): 4.3 min on 16 vCPUs (AMD EPYC)."]}}